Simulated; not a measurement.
{"formula": "MgMoO4", "space_group": "C2/m", "property": "surface energy and band edges", "of": {"face": "(0 1 0)", "termination": "2 O (out of 6 O), with Mg at 0.25 Å, half a plane of Mo at 0.90 Å, 4 O (out of 6 O) at 1.83 Å and Mg2Mo2O4 at 3.22 Å beneath it as cut"}, "method": {"name": "r²SCAN on a slab, with HSE06 for the band edges that are marked so", "program": "dft", "known_error": "In our tests on ten faces, ionisation energies were on average 0.4 eV off in HSE06 and 0.8 in r²SCAN, and up to 1.1 and 1.7 too low (MgO), and seven faces' affinities 0.3 and 0.4 eV off on average, and up to 0.9 and 1.2; the surface energy is untested."}, "notes": ["The cut isn't flat, but goes round some atoms.", "The cut breaks 11.6 Mg–O (2.11 to 2.17 Å) bonds per nm², for the two new faces together.", "The slab is bare and stoichiometric. A learned potential (PET-OMat) chose its cut and starting positions, from which r²SCAN relaxed it, with its middle held. A reconstruction may have been missed.", "The remaining notes are on the crystal's structure and ground state.", "In a wide-gap oxide of Ti, V, Nb, Ta, Mo or W, the gap in r²SCAN is typically 0 to 15% below the measured edge of absorption, by our tests."], "values": {"surface_energy_J_per_m2": 0.45, "ionisation_energy_eV": 7.34, "electron_affinity_eV": 3.23, "ionisation_energy_hse06_eV": 8.11, "electron_affinity_hse06_eV": 2.91, "gap_at_face_eV": 4.11, "tensile_surface_stress_averaged_over_directions_N_per_m": 0.6, "outer_atoms_move_out_from_slab_middle_A": {"O": 0.05}}, "structure": {"cell": {"a": 10.289, "b": 9.277, "c": 7.041, "beta": 107.12}, "sites": [["Mg", "4g", 0, 0.1792, 0], ["Mg", "4i", 0.2009, 0, 0.3578], ["Mo", "4h", 0, 0.2497, 0.5], ["Mo", "4i", 0.2698, 0, 0.905], ["O", "4i", 0.1407, 0, 0.0392], ["O", "4i", 0.1996, 0, 0.6453], ["O", "8j", 0.0417, 0.1527, 0.3037], ["O", "8j", 0.1343, 0.3441, 0.0282], ["O", "8j", 0.1419, 0.3555, 0.6084]], "relaxed_in": "r²SCAN", "starting_structure": "a measured one from the Crystallography Open Database", "slab": {"atoms": 120, "thickness_A": 23.2, "surface_cell": {"a": 7.04, "b": 10.29, "gamma": 72.9}}}, "ground_state": {"method": "r²SCAN", "program": "dft", "energy_above_hull_meV_per_atom": 0, "magnetic_order": "none"}, "run_times": {"this_property": ["The learned potential PET-OMat, first guess at the structure, which DFT may not use (24 atoms): 13 s on 4 vCPUs (AMD EPYC).", "The learned potential PET-OMat, screening and relaxations of candidate slabs, 4 runs: from 2.3 min (at most 128 atoms, 1 face) to 13 min (at most 128 atoms, 12 faces) on 16 vCPUs, summing to 31 min.", "r²SCAN relaxation in a fixed cell, 6 runs (cell with vacuum): from 63 s (48 atoms, 9 k-points, 4 steps) to 7.9 min (120 atoms, 6 k-points, 5 steps) on 16 vCPUs, summing to 20 min.", "r²SCAN single point, 8 runs (cell with vacuum): from 15 s (48 atoms, 9 k-points) to 66 s (120 atoms, 6 k-points) on 16 vCPUs (AMD EPYC), summing to 4.3 min.", "r²SCAN single point, 5 runs: from 10 s (24 atoms, 36 k-points) to 27 s (48 atoms, 4 k-points, cell with vacuum) on 4 vCPUs (AMD EPYC), summing to 84 s.", "r²SCAN single point with band energies, 3 runs (cell with vacuum): from 77 s (72 atoms, 9 k-points, bands at 20 k-points) to 4.0 min (120 atoms, 6 k-points, bands at 17 k-points) on 16 vCPUs (AMD EPYC), summing to 7.1 min.", "r²SCAN single point with band energies, 2 runs (24 atoms, bands at 1 k-point): 7 s (18 k-points) and 10 s (3×3×3 k-mesh) on 4 vCPUs (AMD EPYC).", "HSE06 single point with band energies (24 atoms, 18 k-points, bands at 5 k-points): 73 s on 16 vCPUs (AMD EPYC).", "HSE06 single point, 3 runs (4 k-points, cell with vacuum): from 4.4 min (48 atoms) to 77 min (72 atoms) on 16 vCPUs, summing to 98 min.", "Together these used 43 vCPU-hours.", "These runs were for 3 cuts of its faces together."]}}